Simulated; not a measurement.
{"material": "amorphous Zr₄₇La₂₈Y₂₅ oxide", "family": "amorphous high-κ oxides", "design": {"base": "Zr", "second": "Y", "second_percent": 25, "third": "La", "third_percent": 28, "fourth": null, "fourth_percent": 0, "nitrogen": 0}, "nominal_atomic_percent": {"La": 10.24, "O": 63.44, "Y": 9.14, "Zr": 17.18}, "method": "One cell of this glass, which learned potentials quenched from the melt and DFT then relaxed. One cell's values scatter about the glass's. Springs kept the hot anions from pairing. So fast a quench leaves more disorder than a real glass has, and the composition may really crystallise or unmix. VASP then calculated the cells in r²SCAN+rVV10 at one k-point, without spin. A cell counts as relaxed if no force is over 0.15 eV/Å. A learned potential proposes how the ions follow a strain or a field, and directions in which it slides are pinned. That can leave one cell's modulus a fifth too high. The moduli are Voigt's averages, an upper bound. Neighbours are counted within 1.32 times the cation's usual distance to its three nearest anions, and their means are over the cations. The mean bond length averages each kind of bond's median. The formation energy is from the elements' crystals and molecules, whose runs had their own cutoff and k-meshes, with no correction. The electrons' responses are plain r²SCAN's. The spectrum is of independent electrons on a finer mesh, with the empty bands raised by HSE06's shift. Tauc's line is fitted where α is 30,000 to 200,000 per cm, and no gap is given where it ends well below the cells' lowest transitions. The index is at 633 nm, from ε∞ in a finite field, with that spectrum's dispersion.", "check_against_measurements": {"summary": "Against measurements on dense films and bulk glasses of oxides and oxynitrides, this method's mean error, and its root-mean-square error in a change, were: density 1% low and 5% (45 cases); Young's modulus 18% low and 21% (29 cases); index 1% high and 3% (34 cases); dielectric constant κ 3% low and 37% (76 cases); Tauc gap 13% low and 23% (31 cases, and 1 with no value). Over amorphous materials of all sorts, they were 1% high and 2% for 50 bond lengths, and 1% high and 13% for 53 coordination numbers. No formation energy or thermal conductivity was compared.", "properties": {"density": {"bar": "met", "least_change_taken_as_resolved": "12%"}, "Young's modulus": {"bar": "missed, with an error in a change of 21% (23% among films), against a bar of 11% and 64% for predicting no change", "least_change_taken_as_resolved": "26%"}, "refractive index": {"bar": "missed, with an error in a change of 4.1% among films, against a bar of 3.5% and 19% for predicting no change", "least_change_taken_as_resolved": "7%"}, "dielectric constant κ": {"bar": "missed, with an error in a change of 37% (45% among films), against a bar of 15% and 90% for predicting no change", "least_change_taken_as_resolved": "57%"}, "Tauc gap": {"bar": "missed, with an error in a change of 23%, against a bar of 9% and 39% for predicting no change", "least_change_taken_as_resolved": "26%"}, "mean bond length": {"bar": "missed, with an error in a change of 2.7% among films, against a bar of 2% and 22% for predicting no change", "least_change_taken_as_resolved": "4%"}, "mean coordination number": {"bar": "missed, with an error in a change of 13% (15% among films), against a bar of 10% and 69% for predicting no change", "least_change_taken_as_resolved": "17%"}}}, "known_limit": "In the comparison with measurements, five of nine films with much La or Zr had a calculated κ of 1.6 to 1.8 times the measured one, though two of LaLuO₃ had a third too little. So a rise in κ that comes from adding either may not be real.", "atoms_in_the_cell": {"La": 10, "O": 66, "Y": 10, "Zr": 18}, "density_g_per_cm3": 5.723, "youngs_modulus_gpa": 113.882, "mean_coordination": 6.579, "mean_bond_length_angstrom": 2.28, "formation_energy_ev_per_atom": -3.758, "static_dielectric_constant": 22.305, "refractive_index": 2.109, "tauc_gap_ev": 5.192, "bulk_modulus_gpa": 102.276, "shear_modulus_gpa": 43.32, "electronic_dielectric_constant": 4.307, "hse06_gap_between_levels_at_gamma_ev": 5.113, "failures": [], "structure_from_the_learned_potential": {"cubic_cell_side_angstrom": 11.303, "positions_angstrom": {"La": [[4.579, 6.265, 4.625], [5.431, 0.231, 4.644], [4.991, 0.656, 8.681], [2.95, 8.727, 6.935], [1.548, 1.732, 10.108], [3.768, 5.175, 8.508], [10.309, 8.328, 8.396], [7.588, 8.743, 3.06], [7.227, 3.195, 6.081], [0.133, 6.724, 2.459]], "O": [[7.044, 9.89, 5.251], [6.902, 7.129, 4.913], [5.496, 4.989, 2.868], [5.636, 10.276, 10.283], [0.517, 3.352, 0.133], [6.513, 3.195, 1.449], [0.711, 6.156, 0.096], [3.968, 6.757, 10.255], [4.811, 7.894, 2.815], [0.931, 8.836, 1.443], [5.25, 1.083, 2.196], [6.768, 10.391, 1.307], [2.865, 6.384, 6.494], [3.178, 4.201, 3.974], [0.126, 2.161, 2.8], [7.922, 1.086, 4.619], [11.224, 2.112, 5.282], [9.055, 8.794, 0.609], [0.043, 5.262, 4.728], [10.724, 2.714, 9.245], [9.444, 5.249, 1.61], [8.296, 4.99, 6.904], [2.427, 1.785, 4.258], [0.775, 11.145, 3.875], [4.939, 4.301, 6.498], [10.995, 4.752, 7.526], [8.946, 2.824, 0.153], [1.743, 7.993, 3.982], [1.271, 10.051, 6.301], [2.703, 2.598, 1.671], [4.261, 4.314, 0.599], [6.672, 1.391, 10.622], [3.586, 0.655, 10.836], [8.256, 7.796, 7.242], [7.353, 3.552, 9.018], [2.133, 4.249, 9.876], [9.162, 0.092, 11.223], [10.963, 7.552, 6.242], [4.622, 3.026, 9.255], [9.476, 6.383, 9.559], [4.587, 8.495, 5.435], [8.922, 2.559, 2.746], [2.775, 6.544, 1.605], [9.668, 7.86, 3.723], [3.09, 9.11, 9.161], [9.074, 1.937, 7.237], [0.838, 4.568, 2.329], [7.206, 6.705, 1.927], [0.756, 0.411, 0.707], [1.829, 3.771, 6.234], [8.096, 4.651, 4.321], [5.538, 6.988, 7.991], [5.264, 2.539, 4.407], [3.517, 0.976, 6.389], [6.265, 1.06, 6.79], [3.871, 8.939, 0.491], [0.059, 9.383, 10.213], [7.047, 8.075, 10.212], [8.262, 10.71, 8.821], [5.31, 9.624, 7.77], [10.025, 10.859, 5.542], [3.26, 10.633, 2.466], [1.001, 6.882, 8.569], [1.031, 1.36, 7.677], [9.615, 10.834, 2.568], [6.667, 5.417, 10.826]], "Y": [[8.216, 11.235, 6.632], [1.874, 8.003, 10.665], [8.461, 6.757, 0.152], [8.975, 6.394, 5.448], [11.254, 4.988, 9.696], [7.66, 1.256, 1.435], [8.72, 1.77, 9.547], [11.216, 9.239, 4.675], [7.497, 5.881, 8.608], [5.024, 6.432, 1.017]], "Zr": [[10.908, 2.768, 7.243], [6.085, 3.417, 10.59], [1.48, 0.649, 5.815], [2.178, 4.617, 0.665], [0.909, 5.949, 6.494], [1.136, 3.589, 4.096], [3.696, 2.999, 5.675], [2.965, 8.552, 2.45], [9.866, 0.964, 3.95], [7.662, 10.012, 10.682], [4.661, 10.882, 0.776], [4.596, 3.101, 2.44], [1.792, 0.846, 2.395], [6.386, 8.379, 6.478], [10.696, 10.154, 0.686], [7.541, 4.699, 2.509], [4.985, 8.44, 9.532], [10.326, 3.376, 1.462]]}}, "structure_relaxed_by_dft": {"cubic_cell_side_angstrom": 11.303, "positions_angstrom": {"La": [[4.586, 6.264, 4.627], [5.447, 0.22, 4.646], [5.001, 0.645, 8.675], [2.956, 8.729, 6.916], [1.599, 1.763, 10.108], [3.768, 5.179, 8.505], [10.313, 8.326, 8.393], [7.592, 8.74, 3.045], [7.215, 3.202, 6.096], [0.139, 6.726, 2.452]], "O": [[7.063, 9.881, 5.246], [6.894, 7.108, 4.93], [5.502, 4.989, 2.862], [5.635, 10.277, 10.283], [0.518, 3.363, 0.128], [6.512, 3.188, 1.446], [0.711, 6.167, 0.096], [3.96, 6.758, 10.256], [4.826, 7.896, 2.802], [0.934, 8.843, 1.443], [5.245, 1.085, 2.198], [6.761, 10.389, 1.318], [2.876, 6.38, 6.477], [3.179, 4.189, 3.976], [0.131, 2.167, 2.804], [7.92, 1.082, 4.606], [11.214, 2.121, 5.288], [9.049, 8.795, 0.609], [0.03, 5.266, 4.726], [10.721, 2.723, 9.255], [9.451, 5.254, 1.604], [8.314, 4.995, 6.912], [2.416, 1.789, 4.265], [0.768, 11.154, 3.874], [4.946, 4.294, 6.496], [10.998, 4.756, 7.524], [8.936, 2.838, 0.157], [1.747, 7.988, 3.98], [1.274, 10.048, 6.295], [2.703, 2.597, 1.671], [4.263, 4.312, 0.592], [6.657, 1.39, 10.634], [3.579, 0.639, 10.834], [8.251, 7.811, 7.247], [7.322, 3.545, 9.01], [2.134, 4.261, 9.88], [9.145, 0.1, 11.229], [10.967, 7.561, 6.237], [4.588, 3.002, 9.263], [9.469, 6.38, 9.554], [4.597, 8.531, 5.415], [8.922, 2.569, 2.746], [2.779, 6.542, 1.607], [9.668, 7.86, 3.714], [3.088, 9.113, 9.153], [9.068, 1.933, 7.246], [0.844, 4.568, 2.325], [7.215, 6.7, 1.93], [0.754, 0.426, 0.698], [1.834, 3.775, 6.244], [8.088, 4.639, 4.321], [5.537, 6.984, 7.983], [5.259, 2.539, 4.409], [3.515, 0.962, 6.385], [6.274, 1.045, 6.792], [3.872, 8.932, 0.485], [0.036, 9.376, 10.214], [7.019, 8.057, 10.234], [8.255, 10.698, 8.825], [5.316, 9.623, 7.769], [10.044, 10.873, 5.548], [3.266, 10.637, 2.473], [1.017, 6.872, 8.564], [1.029, 1.359, 7.692], [9.621, 10.837, 2.566], [6.673, 5.404, 10.827]], "Y": [[8.228, 11.229, 6.635], [1.873, 8.012, 10.663], [8.466, 6.757, 0.157], [8.987, 6.382, 5.439], [11.251, 4.99, 9.702], [7.661, 1.255, 1.446], [8.715, 1.777, 9.555], [11.217, 9.242, 4.667], [7.49, 5.876, 8.613], [5.034, 6.435, 1.012]], "Zr": [[10.905, 2.772, 7.257], [6.058, 3.409, 10.595], [1.466, 0.648, 5.822], [2.183, 4.637, 0.667], [0.912, 5.953, 6.496], [1.133, 3.599, 4.098], [3.692, 2.983, 5.681], [2.971, 8.557, 2.454], [9.873, 0.97, 3.943], [7.659, 10.007, 10.69], [4.663, 10.879, 0.778], [4.596, 3.1, 2.443], [1.792, 0.85, 2.396], [6.392, 8.375, 6.476], [10.697, 10.167, 0.686], [7.55, 4.682, 2.503], [4.98, 8.443, 9.528], [10.333, 3.379, 1.459]]}}, "run_times": ["melt and quench on the learned potential PET-MAD-S 1.6 (with VASP's single points, to correct its pressure), 6 runs (101 to 104 atoms): 3,866 to 8,899 s each on 4 vCPUs (AMD EPYC, Intel Xeon).", "r²SCAN+rVV10 relaxation in VASP, 6 runs (101 to 104 atoms): 620 to 2,541 s each on 16 vCPUs (AMD EPYC).", "r²SCAN response to a field in VASP, 4 runs (101 to 104 atoms): 1,755 to 3,298 s each on 16 vCPUs (AMD EPYC, Intel Xeon).", "r²SCAN+rVV10 force constants in VASP, 4 runs (101 to 104 atoms): 707 to 1,057 s each on 16 vCPUs (AMD EPYC, Intel Xeon).", "r²SCAN+rVV10 elastic constants in VASP, 6 runs (101 to 104 atoms): 1,125 to 2,900 s each on 16 vCPUs (AMD EPYC).", "HSE06 levels in VASP, 4 runs (101 to 104 atoms): 381 to 1,314 s each on 16 vCPUs (AMD EPYC).", "r²SCAN optical spectrum in VASP, 4 runs (101 to 104 atoms): 1,445 to 1,933 s each on 16 vCPUs (AMD EPYC, Intel Xeon)."]}